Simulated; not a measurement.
{"formula": "BaAg2VSeS3", "space_group": "P1", "property": "orbital make-up of the electronic states", "method": {"name": "r²SCAN, with Löwdin's projections of the states", "program": "our DFT code", "known_error": "In our tests on 61 crystals, our DFT code and VASP agreed within 0.05 eV on a centre and 1 point on a share nine times in ten, but another choice of orbitals often changes a share by 10 to 60% of itself, and typically moves a centre by 0.1 eV, or by 0.3 for an early metal's d and 0.7 for a metal's p."}, "notes": ["Our DFT code projects the states on free atoms' orbitals, made orthogonal by Löwdin's method, and our own script averages over energy, so counts and shares are approximate.", "A shell's centre is the mean energy of the middle 80% of its filled states, over all its element's atoms, and its marks are the means around their 10% and 90% points. Its count includes its share of the bonds, so a formally empty shell has one too.", "Energies are from the Fermi level, and states are counted down to −12 eV, or −17 for Ba 5p, V 3d, Se 4p and S 3p. A shell may have gaps between its marks, so its centre is a mean and needn't be a level. Weight in a distant band can pull a mark far out, and the centre too.", "Densities of states are of both spins, and are converged to about 5%, except beside narrow peaks and in dips. Those at the Fermi level are averaged over about 0.1 eV, so beside a steep edge they take in its tail.", "The rest of the states lies in shells that aren't named, such as most elements' outer s, or in no orbital, as between the atoms. Most metals' empty p shells aren't projected on, so their neighbours' counts and shares take in part of that weight.", "The empty d shell of Ba is projected on for the shares, and not for the counts.", "The d shell of Ba is wide enough to take in part of the neighbours' states, so its weight at the Fermi level can be too high.", "These states are calculated without spin–orbit coupling, which would split Ba 5p and Se 4p.", "The remaining notes are on the crystal's structure and ground state.", "r²SCAN can give a metal moments that are too large, or that the real one lacks, and can choose the wrong order."], "caution": "The crystal's structure or ground state is in some doubt; see the notes after the results.", "values": {"filled_shells": {"Ag 4d": {"electrons_per_atom": 9.8, "centre_eV": -4.26, "lower_mark_eV": -5.3, "upper_mark_eV": -2.6}, "Ba 5p": {"electrons_per_atom": 6.0, "centre_eV": -13.43, "lower_mark_eV": -14.1, "upper_mark_eV": -12.6}, "V 3d": {"electrons_per_atom": 3.6, "centre_eV": -2.81, "lower_mark_eV": -6.0, "upper_mark_eV": -0.5}, "Se 4p": {"electrons_per_atom": 4.9, "centre_eV": -3.0, "lower_mark_eV": -5.1, "upper_mark_eV": -1.4}, "S 3p": {"electrons_per_atom": 4.9, "centre_eV": -3.45, "lower_mark_eV": -5.3, "upper_mark_eV": -1.7}}, "states_at_the_fermi_level_per_eV_per_atom": 0.096, "mean_states_per_eV_per_atom_in_ranges_from_the_fermi_level": {"−1.5 to 0 eV": 0.26, "−0.3 to 0 eV": 0.2, "0 to 0.3 eV": 0.28, "0 to 1.5 eV": 0.44}, "shares_at_the_fermi_level_percent": {"V 3d": 51, "S 3p": 24, "Se 4p": 9, "Ag 4d": 7, "Ba 5d": 3, "the rest": 7}, "states_at_the_fermi_level_per_eV_per_atom_of_its_element": {"Ag 4d": 0.026, "Ba 5d": 0.021, "V 3d": 0.39, "Se 4p": 0.066, "S 3p": 0.061}}, "structure": {"cell": {"a": 6.303, "b": 6.368, "c": 6.4, "alpha": 116.87, "beta": 111.34, "gamma": 99.94}, "sites": [["Ag", "1a", 0, 0, 0], ["Ag", "1a", 0.3729, 0.386, 0.0416], ["Ba", "1a", 0.687, 0.2033, 0.5313], ["V", "1a", 0.2071, 0.7319, 0.5695], ["Se", "1a", 0.8538, 0.3651, 0.1653], ["S", "1a", 0.1704, 0.0598, 0.5462], ["S", "1a", 0.2264, 0.7235, 0.9189], ["S", "1a", 0.5385, 0.681, 0.5382]], "relaxed_in": "r²SCAN", "starting_structure": "a calculated one from the Open Quantum Materials Database"}, "ground_state": {"method": "r²SCAN", "program": "our DFT code", "energy_above_hull_meV_per_atom": 60, "magnetic_order": "ferromagnetic", "kind_of_order_is_decided_in_this_method": false}, "notes_on_the_results": {"notes": ["Within 1.5 eV of the Fermi level the density of states, per eV and atom and averaged over about 0.1 eV, is highest (1.12) at +1.15 eV. Unaveraged, it is under 0.002, as in a gap or a very light band, from about +0.42 to +0.77 eV.", "The remaining notes are on the crystal's structure and ground state.", "The magnetic order is undecided, since the lowest states are too close to rank with confidence.", "The ground state's bands, in r²SCAN, touch or overlap only slightly, and that functional can close a real gap."]}, "run_times": {"this_property": ["Our DFT code, r²SCAN single point with density of states, 2 runs (8 atoms, 7×7×7 k-mesh, 2,028-point k-mesh for the density of states, spin-polarised): 4.1 to 4.2 min each on 16 vCPUs (AMD EPYC).", "Of these, the runs added for the analysis of the shells (methods run: r²SCAN) used 66 vCPU-minutes.", "Of these, the runs added for the analysis of the Fermi level (methods run: r²SCAN) used 68 vCPU-minutes.", "A calculation may also rest on runs that weren't added for it."]}}